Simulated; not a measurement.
{"formula": "ZrPt5Al", "space_group": "P4/mmm", "property": "orbital make-up of the electronic states", "method": {"name": "r²SCAN, with Löwdin's projections of the states", "program": "our DFT code", "known_error": "In our tests on 61 crystals, our DFT code and VASP agreed within 0.05 eV on a centre and 1 point on a share nine times in ten, but another choice of orbitals often changes a share by 10 to 60% of itself, and typically moves a centre by 0.1 eV, or by 0.3 for an early metal's d and 0.7 for a metal's p."}, "notes": ["Our DFT code projects the states on free atoms' orbitals, made orthogonal by Löwdin's method, and our own script averages over energy, so counts and shares are approximate.", "A shell's centre is the mean energy of the middle 80% of its filled states, over all its element's atoms, and its marks are the means around their 10% and 90% points. Its count includes its share of the bonds, so a formally empty shell has one too.", "Energies are from the Fermi level, and states are counted down to −12 eV, or −17 for Zr 4d and Al 3p. A shell may have gaps between its marks, so its centre is a mean and needn't be a level. Weight in a distant band can pull a mark far out, and the centre too.", "Densities of states are of both spins, and are converged to about 5%, except beside narrow peaks and in dips. Those at the Fermi level are averaged over about 0.1 eV, so beside a steep edge they take in its tail.", "The rest of the states lies in shells that aren't named, such as most elements' outer s, or in no orbital, as between the atoms. Most metals' empty p shells aren't projected on, so their neighbours' counts and shares take in part of that weight.", "These states are calculated without spin–orbit coupling, which would split Pt 5d."], "structure": {"cell": {"a": 4.004, "c": 7.091}, "sites": [["Zr", "1a", 0, 0, 0], ["Pt", "1c", 0.5, 0.5, 0], ["Pt", "4i", 0, 0.5, 0.2848], ["Al", "1d", 0.5, 0.5, 0.5]], "relaxed_in": "r²SCAN", "starting_structure": "a calculated one from the Alexandria database"}, "values": {"filled_shells": {"Zr 4d": {"electrons_per_atom": 2.9, "centre_eV": -3.46, "lower_mark_eV": -5.9, "upper_mark_eV": -0.9}, "Pt 5d": {"electrons_per_atom": 9.0, "centre_eV": -3.31, "lower_mark_eV": -5.5, "upper_mark_eV": -1.2}, "Al 3p": {"electrons_per_atom": 2.3, "centre_eV": -3.89, "lower_mark_eV": -6.9, "upper_mark_eV": -0.9}}, "states_at_the_fermi_level_per_eV_per_atom": 0.27, "mean_states_per_eV_per_atom_in_ranges_from_the_fermi_level": {"−1.5 to 0 eV": 0.76, "−0.3 to 0 eV": 0.37, "0 to 0.3 eV": 0.21, "0 to 1.5 eV": 0.19}, "shares_at_the_fermi_level_percent": {"Pt 5d": 62, "Zr 4d": 10, "Al 3p": 6, "the rest": 21}, "states_at_the_fermi_level_per_eV_per_atom_of_its_element": {"Zr 4d": 0.19, "Pt 5d": 0.23, "Al 3p": 0.12}}, "ground_state": {"method": "r²SCAN", "program": "our DFT code", "energy_above_hull_meV_per_atom": 13, "magnetic_order": "none"}, "notes_on_the_results": {"notes": ["Within 1.5 eV of the Fermi level the density of states, per eV and atom and averaged over about 0.1 eV, is highest (1.15) at −1.25 eV. Within 1.5 eV of the Fermi level it is lowest (0.058) at +0.80 eV."]}, "run_times": {"this_property": ["Our DFT code, r²SCAN single point with density of states (7 atoms, 405 k-points, 2,560-point k-mesh for the density of states): 77 s on 4 vCPUs (Intel Xeon)."]}}